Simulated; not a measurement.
{"formula": "Hg2SnF8", "space_group": "C2/m", "property": "spin–orbit splittings at the band edges", "method": {"name": "r²SCAN with spin–orbit coupling", "program": "dft", "known_error": "In our tests on 11 semiconductors with no atom heavier than tellurium, r²SCAN's split-off energies were typically 5% under the measured ones (in Carrier and Wei, arXiv:cond-mat/0403409), while its gaps are usually too narrow, and its spin splittings have had only one test against measurement (Sakano et al., arXiv:1205.3005)."}, "notes": ["The bands, and so the gap, were made self-consistent with spin–orbit coupling, with no atom moved.", "The crystal has an inversion, which with time reversal keeps every level twofold, so no band's spins are split.", "Coordinates of k are in the reciprocal axes of the conventional cell.", "The remaining notes are on the crystal's structure and ground state.", "The gap of a halide in r²SCAN is typically 25 to 35% too narrow, by our tests.", "With spin–orbit coupling a gap in r²SCAN is usually too narrow, so it needn't be nearer the real one than the gap without."], "values": {"r²SCAN_gap_without_the_coupling_eV": 2.11, "r²SCAN_gap_with_the_coupling_eV": 1.99, "valence_top_at": "near k = (0.81, 0.04, −0.34)", "conduction_bottom_at": "Γ", "valence_spin_splitting_meV": 0, "valence_spin_splitting_coefficient_α_eV_Å": 0, "conduction_spin_splitting_meV": 0, "conduction_spin_splitting_coefficient_α_eV_Å": 0}, "structure": {"cell": {"a": 9.487, "b": 7.536, "c": 4.668, "beta": 108.27}, "sites": [["Hg", "4i", 0.3437, 0, 0.6408], ["Sn", "2a", 0, 0, 0], ["F", "4i", 0.1257, 0, 0.7371], ["F", "4i", 0.4101, 0, 0.201], ["F", "8j", 0.1348, 0.1812, 0.2495]], "relaxed_in": "r²SCAN", "starting_structure": "a calculated one from the Alexandria database"}, "ground_state": {"method": "r²SCAN", "program": "dft", "energy_above_hull_meV_per_atom": 6, "magnetic_order": "none"}, "notes_on_the_results": {"notes": ["Without the coupling, neither edge is a threefold level that lies clear of the other bands, so no split-off energy is given."]}, "run_times": {"this_property": ["r²SCAN+SOC single point with band energies (11 atoms, 60 k-points, with a search for the band edges over many further k-points): 18 s on 16 vCPUs (Intel Xeon)."]}}